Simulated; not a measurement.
{"formula": "Tl3Ca2HgF9", "space_group": "P-3m1", "property": "orbital make-up of the electronic states", "method": {"name": "r²SCAN, with Löwdin's projections of the states", "program": "our DFT code", "known_error": "In our tests on 61 crystals, our DFT code and VASP agreed within 0.05 eV on a centre and 1 point on a share nine times in ten, but another choice of orbitals often changes a share by 10 to 60% of itself, and typically moves a centre by 0.1 eV, or by 0.3 for an early metal's d and 0.7 for a metal's p."}, "notes": ["Our DFT code projects the states on free atoms' orbitals, made orthogonal by Löwdin's method, and our own script averages over energy, so counts and shares are approximate.", "A shell's centre is the mean energy of the middle 80% of its filled states, over all its element's atoms, and its marks are the means around their 10% and 90% points. Its count includes its share of the bonds, so a formally empty shell has one too.", "What a shell has below the lowest energy that is counted, as in the 2s bands of N, O and F, is left out, so its count can be short.", "Energies are from the valence-band top, and states are counted down to −12 eV, or −17 for Tl 6s and Hg 5d. A shell may have gaps between its marks, so its centre is a mean and needn't be a level. Weight in a distant band can pull a mark far out, and the centre too.", "The shares of the highest filled and the lowest empty state are means over any states that are degenerate with them. Those within 0.3 eV can differ, since a flatter band nearby can outweigh that state.", "The rest of the states lies in shells that aren't named, such as most elements' outer s, or in no orbital, as between the atoms. Most metals' empty p shells aren't projected on, so their neighbours' counts and shares take in part of that weight.", "The empty d shell of Ca is projected on for the shares, and not for the counts.", "The d shell of Ca is wide enough to take in part of the neighbours' states, so its weight in the filled states can be too high.", "These states are calculated without spin–orbit coupling, which would split Hg 5d and Tl 6p.", "The remaining notes are on the crystal's structure and ground state.", "Without spin–orbit coupling, the gap in r²SCAN of a halide of Tl or Pb is typically about 10% too narrow.", "With spin–orbit coupling a gap in r²SCAN is usually too narrow, so it needn't be nearer the real one than the gap without."], "structure": {"cell": {"a": 6.331, "c": 7.741}, "sites": [["Tl", "1a", 0, 0, 0], ["Tl", "2d", "1/3", "2/3", 0.3597], ["Ca", "2d", "1/3", "2/3", 0.8417], ["Hg", "1b", 0, 0, 0.5], ["F", "3e", 0.5, 0, 0], ["F", "6i", 0.1727, 0.8273, 0.6643]], "relaxed_in": "r²SCAN", "starting_structure": "a calculated one from the Alexandria database"}, "values": {"filled_shells": {"Tl 6s": {"electrons_per_atom": 1.9, "centre_eV": -2.05, "lower_mark_eV": -3.9, "upper_mark_eV": -0.3}, "Tl 6p": {"electrons_per_atom": 0.4, "centre_eV": -2.22, "lower_mark_eV": -3.7, "upper_mark_eV": -1.3}, "Hg 5d": {"electrons_per_atom": 9.9, "centre_eV": -3.38, "lower_mark_eV": -4.6, "upper_mark_eV": -0.3}, "F 2p": {"electrons_per_atom": 5.7, "centre_eV": -1.8, "lower_mark_eV": -3.4, "upper_mark_eV": -0.7}}, "shares_within_0.3_eV_of_the_valence_band_top_percent": {"F 2p": 60, "Hg 5d": 28, "Tl 6s": 10, "Ca 3d": 1, "the rest": 2}, "shares_within_0.3_eV_of_the_conduction_band_bottom_percent": {"Tl 6p": 41, "F 2p": 17, "Ca 3d": 5, "Tl 6s": 1, "the rest": 36}, "shares_of_the_highest_filled_state_percent": {"F 2p": 63, "Hg 5d": 34, "Ca 3d": 1, "the rest": 2}, "shares_of_the_lowest_empty_state_percent": {"Tl 6p": 46, "F 2p": 14, "Ca 3d": 6, "Tl 6s": 1, "the rest": 33}}, "ground_state": {"method": "r²SCAN", "program": "our DFT code", "energy_above_hull_meV_per_atom": 54, "magnetic_order": "none"}, "run_times": {"this_property": ["Our DFT code, r²SCAN single point with density of states, 2 runs (15 atoms, 100 k-points, 700-point k-mesh for the density of states): 8 to 23 s each on 16 vCPUs.", "Of these, the runs added for the analysis of the shells (methods run: r²SCAN) used 2.1 vCPU-minutes.", "Of these, the runs added for the analysis of the band edges (methods run: r²SCAN) used 6.1 vCPU-minutes.", "A calculation may also rest on runs that weren't added for it."]}}